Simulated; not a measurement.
{"formula": "Ba3GeSe5", "space_group": "Pnma", "property": "relaxed structure and formation energy", "method": {"name": "r²SCAN+rVV10", "program": "dft"}, "notes": ["A learned potential took the relaxation's first steps, and DFT finished it. No distortion of lower symmetry was looked for, except any that an order of spins or orbitals brings, so the crystal may be unstable against one.", "The hull is built from a list of measured and predicted phases of these elements, in the same method. Most of those were relaxed by a learned potential and then loosely by DFT, which in a few left the potential's cell as it was.", "A label such as Ba1 counts that element's sites, in the structure's order.", "The formation energy is relative to bcc Ba, diamond Ge and trigonal Se.", "Our list of phases has no other structure of this formula, so none was compared.", "The gap in r²SCAN+rVV10 is typically 20 to 30% too narrow, by our tests."], "values": {"formation_energy_eV_per_atom": -1.777, "energy_above_hull_meV_per_atom": 3, "cohesive_energy_eV_per_atom": 4.47, "band_gap_eV": 1.82, "gap_is_direct": false, "least_direct_gap_eV": 1.89, "density_g_per_cm3": 5.27, "volume_Å3_per_atom": 30.77, "magnetic_order": "none", "dimensions_of_bonding": 3, "is_polar": false, "nearest_neighbours_Å": {"Ge–Se": 2.32, "Ba–Se": 3.14}, "neighbours": {"Ba1": "8 Se at 3.14 to 3.55 Å [distorted BaSe₈ triangular dodecahedron]", "Ba2": "9 Se at 3.34 to 3.97 Å and 1 Ge at 3.70 Å", "Ge": "4 Se (2 at 2.32, 1 at 2.33 and 1 at 2.35 Å) [GeSe₄ tetrahedron, angles 106 to 115°]", "Se1 and Se2": "1 Ge at 2.33 to 2.35 Å and 5 Ba at 3.27 to 3.58 Å", "Se3": "6 Ba at 3.23 to 3.55 Å", "Se4": "1 Ge at 2.32 Å and 5 Ba at 3.14 to 3.97 Å"}, "lowest_mixture_of_other_formulas": [{"formula": "Ba2GeSe4", "space_group": "P2_1/m", "share_of_atoms": 0.778, "formation_energy_eV_per_atom": -1.604, "structure_is_from": "the Materials Project"}, {"formula": "BaSe", "space_group": "Fm-3m", "share_of_atoms": 0.222, "formation_energy_eV_per_atom": -2.395, "structure_is_from": "the Materials Project"}], "energy_above_that_mixture_meV_per_atom": 3}, "structure": {"cell": {"a": 12.452, "b": 9.945, "c": 8.943}, "sites": [["Ba", "4c", 0.0177, 0.25, 0.1129], ["Ba", "8d", 0.1826, 0.0153, 0.5748], ["Ge", "4c", 0.3981, 0.25, 0.807], ["Se", "4c", 0.0033, 0.25, 0.4778], ["Se", "4c", 0.2117, 0.25, 0.8475], ["Se", "4c", 0.2633, 0.25, 0.3154], ["Se", "8d", 0.0557, 0.5575, 0.1755]], "relaxed_in": "r²SCAN+rVV10", "before_relaxation": {"source": "a calculated one from the Open Quantum Materials Database", "space_group": "Pnma", "cell": {"a": 12.602, "b": 10.053, "c": 9.161}, "sites": [["Ba", "4c", 0.015, 0.25, 0.1169], ["Ba", "8d", 0.1854, 0.0152, 0.5794], ["Ge", "4c", 0.4006, 0.25, 0.8069], ["Se", "4c", 0.0067, 0.25, 0.4802], ["Se", "4c", 0.2141, 0.25, 0.849], ["Se", "4c", 0.2612, 0.25, 0.3142], ["Se", "8d", 0.053, 0.5601, 0.1699]]}}, "notes_on_the_results": {"notes": ["Through its 8 Se, Ba1 shares faces with 6 Ba, edges with 6 Ba and 1 Ge, and corners with 4 Ba and 4 Ge. Through its 9 Se, Ba2 shares faces with 8 Ba and 1 Ge, edges with 2 Ba and 2 Ge, and corners with 9 Ba. Through its 4 Se, Ge shares faces with 2 Ba, edges with 5 Ba, and corners with 4 Ba.", "No moments survive from a start with parallel spins.", "The band gap is indirect, from Γ to a point near k = (0, 0, 0.39). At their nearest, the two edges' k-points lie 0.27 Å⁻¹ apart. The least direct gap lies at Γ. Here k is in the reciprocal axes of the conventional cell."], "on_the_method": {"known_error": "On compounds with a large volume per atom in our tests, it missed measured formation enthalpies by 0.06 eV per atom and volumes by 1.7% on average. Its competing phases and elements may have used any of our builds. Put on one zero, their energies agreed within 0.13 meV per atom in nine of ten, but about one magnetic run in fifty ended in another state."}}, "run_times": {"relaxation_and_ground_state": ["The learned potential PET-MAD, first guess at the structure, which DFT may not use (36 atoms): 18 s on 4 vCPUs (AMD EPYC).", "r²SCAN+rVV10 single point, 2 runs (36 atoms): 10 s (8 k-points, spin-polarised) and 15 s (36 k-points) on 16 vCPUs (AMD EPYC).", "r²SCAN+rVV10 relaxation (36 atoms, 8 k-points, 6 steps): 21 s on 16 vCPUs (AMD EPYC).", "r²SCAN+rVV10 single point with band energies, 3 runs (36 atoms, 12 k-points): from 12 s (bands at 7 k-points) to 47 s (bands at 47 k-points) on 16 vCPUs (AMD EPYC), summing to 81 s.", "Together these used 35 vCPU-minutes."]}}